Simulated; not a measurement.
{"step": "Si–H → bare Si + H in a nearby bond, in a cell of charge +1", "site": "a dangling bond on Si, backed by three Si", "place": "0.7 Å into the Si from interface 2, the lower (001) face of Si under HfO₂", "stack": "HfO₂ on Si(001)", "series": ["H that leaves one passivated site, to end in a nearby bond (at H124, a dangling bond on Si, backed by three Si) in a stack of HfO₂ on Si(001), by the charge", "the step X–H → bare X + H in a nearby bond, in a cell of charge +1 (X is the site's own atom), at the dangling bonds in a stack of HfO₂ on Si(001)"], "model": "The clean cell has 237 atoms and is 10.9 × 10.9 Å in the plane. It repeats 17 Å of Si and 14 Å of amorphous HfO₂, with no vacuum. The cell is a periodic stack of 17 Å of Si(001), at its own r²SCAN lattice in the plane, and 14 Å of amorphous HfO₂, of about 10.0 g/cm³. The channel's two faces have 24 Si–O and 4 Si–H bonds, and 2 Si–Si between their own atoms. The film has just enough oxygen to close every shell. The learned potentials NEP89 and PET-MAD melted the film and cooled it over about 160 ps, with restraints that kept the faces' chosen bonds, the layers and a small dipole, and kept it from crystallising. It was chosen from several such quenches for a clean gap and a weak field in the channel, in r²SCAN. r²SCAN made and undid 24 defects in it, to let it settle, and relaxed its atoms and its period. A real interface has many local structures, and this is only one model.", "method": "Plane-wave PAW DFT in our DFT code, with waves that fade out about a cutoff of 510 eV and end at 561, the one k-point (¼, ¼, ¼) and 0.01 eV of Gaussian smearing. A model of springs sketched routes for this step, with its possible partners and the sides from which they meet. A learned potential followed those, and proposed 4 routes. The meta-GGA r²SCAN took a single point at each one's top, and relaxed the ends of each, with all atoms free in a fixed lattice. It ran a climbing-image nudged elastic band of five inner images on 3 of them, and the one with about the lowest top is given, with a preference for the named bonds and for low ends. The values in the screened hybrid HSE06 and the double range-separated hybrid HISS are single points on r²SCAN's structures. A charge's periodic images are removed by this study's own solution of Komsa and Pasquarello's model for layered dielectrics. A band edge is the bulk's in the same functional, lined up by the potential in its layer. Every functional's start, top and end were solved with a search for lower electronic states. This is one step at one site of one model, and another mechanism can be lower. The energies have no vibrations, tunnelling or temperature.", "known_errors": "Against 10 measured activation energies of H₂'s reaction with dangling bonds and of the H's loss, with zero-point terms, HSE06 was 0.35 eV off on average (16% of their size). That missed our marks, but beat predicting no change between like cases. The others' mean misses were: HISS 0.36 eV (17%), r²SCAN 0.39 eV (18%). At the Si and Ge of a channel, its barriers counted from H₂ in the gas were on average 0.33 eV too low (21%), and its energies to free an H atom 0.48 eV too high (18%). Some of the measured barriers count from H₂ dissolved in the oxide, which could move that first error by 0.1 eV (6%) either way. Those are all in Si, SiGe, SiC or SiO₂, and no other material's, passivant's or step's energy was checked. This stack's HSE06 barrier for holes from Si into amorphous HfO₂, as a mean over its interfaces, is 0.20 eV (8%) under the median of 6 laboratories' measurements, which span 0.6 eV. This stack's HSE06 barrier for electrons from the valence edge of Si into amorphous HfO₂, as a mean over its interfaces, is 0.07 eV (2%) under one laboratory's measurement. In 162 cases drawn at random, a wider search from another seed found a top over 0.1 eV lower in r²SCAN for 11, by up to 1.05 eV (65% of its barrier). In 124 cases, VASP's r²SCAN barrier on the same structures differed by 0.01 eV on average (0.9%).", "notes": ["In r²SCAN Si6 doesn't end bare, but bonded to Hf169 too.", "The hybrids' values are single points on r²SCAN's path.", "In r²SCAN another route's end, with the products placed otherwise, lies 0.07 eV under this one's, so the barrier from there is that much higher.", "In HSE06, HISS and r²SCAN throughout the step a carrier stays in the stack's own bands, or on atoms further from the site, so the reacting atoms have another charge than the cell's, and the energies have no correction."], "conventions": "The reaction energy is the end's less the start's. Each is this route's own local minimum, with the reactants or the products side by side, and their lowest form can lie well under it. Atoms keep their numbers in the clean stack, but for added ones and the site's own H, which follow those, and z runs across the layers. Each near atom is given in one periodic image, so a bond may cross the cell's edge. An IAO charge is an atom's charge in our DFT code's intrinsic atomic orbitals. This thin cell's gap is wider than the bulk's, so it can hold a carrier on atoms that it would leave in a thick layer.", "bonds_in_r²SCAN": {"broken": ["Si3–Si14", "Si6–H238"], "formed": ["Si3–H238", "Si6–Hf169", "Si14–H238"]}, "barrier_eV": {"HSE06": 1.93, "HISS": 2.14, "r²SCAN": 1.86}, "reverse_barrier_eV": {"HSE06": 0.55, "HISS": 0.66, "r²SCAN": 0.54}, "reaction_energy_eV": {"HSE06": 1.37, "HISS": 1.48, "r²SCAN": 1.32}, "agreement_of_the_functionals": {"spread_of_the_barrier": "0.28 eV, or 15% of HSE06's barrier", "all_give_the_reaction_energy_one_sign": true}, "paths": {"r²SCAN": {"distance_along_it_angstrom": [0.0, 0.86, 1.65, 2.17, 3.01, 3.8, 4.75], "uncorrected_energy_eV": [0.0, 0.31, 1.2, 1.28, 1.86, 1.49, 1.32], "lengths_angstrom": {"Si3–Si14": [2.33, 2.34, 2.35, 2.34, 2.54, 2.95, 3.04], "Si3–H238": [4.21, 3.44, 2.92, 2.75, 1.98, 1.61, 1.58], "Si6–Hf169": [3.7, 3.74, 3.35, 3.13, 3.18, 3.15, 3.18], "Si6–H238": [1.53, 1.5, 1.52, 1.61, 2.21, 2.83, 3.32], "Si14–H238": [3.35, 2.83, 2.09, 1.74, 1.54, 1.54, 1.59]}}}, "hydrogen's_vibrations_in_r²SCAN": {"moving_atoms_with_all_others_held": ["H238"], "harmonic_modes_per_cm": {"start": [595, 634, 1917], "top": ["583i", 587, 1905], "end": [596, 852, 2076]}, "zero_point_energy_to_add_eV": {"barrier": {"H": -0.041, "D": -0.029}, "reverse_barrier": {"H": -0.064, "D": -0.045}, "reaction_energy": {"H": 0.023, "D": 0.017}}}, "rates": {"about": "Estimates as (kT/h) exp(−barrier/kT), with any zero-point term above, and with no entropy or tunnelling. They are for atoms that already lie as at that end, so the supply of a reactant isn't in them. A barrier under 0.15 eV has none, nor has a path with no top between its ends, or an end that is held or that lies over a dip. The isotope ratio is from the harmonic partition functions of the modes above. An error of 0.1 eV is a factor of 18 at 125 °C, and of 6 at 400 °C.", "forward at 125 °C": {"log10_per_second": {"HSE06": -11.0, "HISS": -13.7, "r²SCAN": -10.1}, "spread_in_decades": 3.6, "rate_over_that_with_D_for_every_moving_H": 1.6}, "forward at 400 °C": {"log10_per_second": {"HSE06": -1.0, "HISS": -2.6, "r²SCAN": -0.5}, "spread_in_decades": 2.1, "rate_over_that_with_D_for_every_moving_H": 1.5}, "reverse at 125 °C": {"log10_per_second": {"HSE06": 6.8, "HISS": 5.4, "r²SCAN": 6.9}, "spread_in_decades": 1.5, "rate_over_that_with_D_for_every_moving_H": 1.8}, "reverse at 400 °C": {"log10_per_second": {"HSE06": 9.5, "HISS": 8.7, "r²SCAN": 9.6}, "spread_in_decades": 0.9, "rate_over_that_with_D_for_every_moving_H": 1.6}}, "electrons_in_HSE06": {"gap of Si, eV": 1.13, "start": {"iao_charges": {"H238": -0.12, "Si6": 0.05, "Si3": 1.08, "Si14": -0.09}, "hirshfeld_spins": {"Si95": 0.03, "Si104": 0.03, "Si77": 0.02, "Si86": 0.02}}, "top": {"iao_charges": {"H238": 0.05, "Si6": -0.33, "Si3": 1.13, "Si14": 0.04}, "hirshfeld_spins": {"Si95": 0.04, "Si104": 0.04, "Si90": 0.03, "Si77": 0.03}}, "end": {"iao_charges": {"H238": -0.16, "Si6": -0.36, "Si3": 1.27, "Si14": 0.23}, "hirshfeld_spins": {"Si95": 0.03, "Si104": 0.03, "Si90": 0.03, "Si77": 0.02}}}, "ends_in_r²SCAN": {"start": [{"atom": "H238", "bonds_angstrom": {"Si6": 1.53}}, {"atom": "Si6", "bonds_angstrom": {"H238": 1.53, "Si13": 2.333, "Si14": 2.361, "Si7": 2.416}, "bond_angles_degrees": [104.8, 105.2, 109.0, 109.9, 110.4, 117.1]}, {"atom": "Si3", "bonds_angstrom": {"O121": 1.609, "O118": 1.64, "Si14": 2.329, "Si11": 2.347}, "bond_angles_degrees": [100.4, 107.5, 108.3, 109.0, 111.0, 119.8]}, {"atom": "Si14", "bonds_angstrom": {"Si3": 2.329, "Si24": 2.352, "Si17": 2.353, "Si6": 2.361}, "bond_angles_degrees": [95.5, 100.3, 111.7, 113.2, 115.4, 121.3]}], "end": [{"atom": "H238", "bonds_angstrom": {"Si3": 1.584, "Si14": 1.587}, "bond_angles_degrees": [146.5]}, {"atom": "Si6", "bonds_angstrom": {"Si14": 2.355, "Si13": 2.376, "Si7": 2.431, "Hf169": 3.181}, "bond_angles_degrees": [90.9, 95.5, 95.9, 100.3, 103.5, 160.6]}, {"atom": "Si3", "bonds_angstrom": {"O121": 1.583, "H238": 1.584, "O118": 1.604, "Si11": 2.298}, "bond_angles_degrees": [96.5, 98.7, 106.5, 109.1, 113.8, 127.6]}, {"atom": "Si14", "bonds_angstrom": {"H238": 1.587, "Si6": 2.355, "Si24": 2.362, "Si17": 2.386}, "bond_angles_degrees": [84.5, 96.2, 108.7, 111.8, 113.4, 131.4]}]}, "near_atoms_in_r²SCAN_angstrom": {"start": {"H238": [-1.59, -1.21, -1.18], "Si14": [0.05, -0.02, 1.49], "Si3": [1.61, 1.14, 0.22], "Si6": [-1.81, -0.87, 0.3], "O121": [0.9, 1.62, -1.15], "O118": [2.82, 0.1, -0.15], "Si17": [1.47, -1.45, 2.71], "Si24": [-1.21, 1.42, 2.86], "Hf174": [1.22, 1.13, -3.04], "O137": [-1.04, 0.83, -3.32], "Si7": [-3.42, 0.92, 0.29], "O155": [2.55, -0.52, -2.97], "O125": [-3.51, 1.36, -1.27], "Si13": [-2.72, -2.71, 1.41], "Si11": [2.77, 2.7, 1.53], "Si2": [4.04, -0.97, 0.1], "Hf147": [-3.01, 1.39, -3.19], "O225": [-1.77, -1.8, -4.05], "Hf169": [-3.23, -2.33, -2.79], "O134": [3.22, 1.87, -2.88], "Si29": [-2.63, 0.02, 4.14], "Si30": [0.1, -2.74, 4.1], "Si32": [0.13, 2.76, 4.21], "Si21": [-4.04, -1.39, 2.85], "O152": [-1.93, -3.94, -2.87], "Si20": [4.22, 1.39, 2.83], "O158": [-4.13, -0.54, -3.3], "Si4": [4.03, 4.17, 0.25], "O123": [-4.43, -3.52, -1.41]}, "top, those over 0.1 Å from the start": {"H238": [0.0, 0.0, 0.0], "Si14": [-0.15, -0.18, 1.52], "Si6": [-1.95, -1.04, -0.03], "O118": [2.74, 0.02, -0.1], "Hf169": [-3.13, -2.28, -2.72]}, "end, those over 0.1 Å from the start": {"H238": [0.6, 0.91, 1.02], "Si14": [-0.32, -0.29, 1.51], "Si3": [1.82, 1.35, 0.11], "Si6": [-1.9, -0.99, -0.09], "O121": [0.97, 1.73, -1.17], "O118": [2.73, 0.04, -0.09], "Si24": [-1.32, 1.36, 2.89], "O125": [-3.59, 1.45, -1.27], "Si11": [2.86, 2.77, 1.59], "Hf169": [-3.12, -2.29, -2.72], "Si29": [-2.72, -0.02, 4.18]}}, "other_routes_in_r²SCAN": ["Its top lies 0.16 eV over the given one's.", "Its top lies 0.18 eV over the given one's."], "run_times": ["r²SCAN relaxation in our DFT code (237 atoms): 120 s on 16 vCPUs (AMD EPYC).", "r²SCAN single point with a search for lower states in our DFT code (237 atoms): 243 s on 16 vCPUs (AMD EPYC).", "sketches of the reaction's routes from a model of springs: 2 s on 2 vCPUs (AMD EPYC).", "searches for saddles and their ends with a learned potential, and not DFT (237 atoms): 23 s on one shared H100.", "r²SCAN single point in our DFT code, 4 runs (237 atoms): 166 to 192 s each on 16 vCPUs (Intel Xeon 6975P-C).", "r²SCAN relaxation of a reaction's end in our DFT code, 8 runs (237 atoms): 222 to 2,940 s each on 16 vCPUs (AMD EPYC, AMD EPYC 9755, Intel Xeon).", "r²SCAN elastic band in our DFT code, 3 runs (237 atoms): 2,244 to 2,977 s each on 32 vCPUs (AMD EPYC, Intel Xeon).", "r²SCAN single point with a search for lower states in our DFT code, 3 runs (237 atoms): 22 s each on one H100.", "HSE06 single point with a search for lower states in our DFT code, 3 runs (237 atoms): 72 s each on one H100.", "HSE06 single point with a search for lower states in our DFT code (237 atoms): 2,864 s on 32 vCPUs (AMD EPYC 9755).", "HISS single point with a search for lower states in our DFT code, 4 runs (237 atoms): 79 to 88 s each on one H100.", "r²SCAN displacements of hydrogen in our DFT code, 3 runs (237 atoms): 576 to 1,301 s each on 16 vCPUs (AMD EPYC, Intel Xeon)."]}